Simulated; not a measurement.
{"formula": "Hf2Pt3Zn", "space_group": "P4mm", "property": "electric field gradients and quadrupole couplings", "method": {"name": "r²SCAN", "program": "dft", "known_error": "These runs use's own PAW data, which differ from the ground state's."}, "notes": ["The gradients are for atoms at rest. Vzz is the tensor's principal value of largest size. A coupling is the size of eQVzz/h, for the isotope's tabulated quadrupole moment Q (Stone, IAEA, INDC(NDS)-0833, 2021). A site's number counts its element's sites in the structure's order.", "Spin–orbit coupling is left out, which can move the gradients at and beside Hf and Pt. In our tests it moved some heavy elements' by next to nothing, and Bi's in Bi₂Se₃ by over half."], "caution": "Some of these results are doubtful; see the notes after them.", "structure": {"cell": {"a": 3.471, "c": 8.49}, "sites": [["Hf", "1a", 0, 0, 0], ["Hf", "1b", 0.5, 0.5, 0.481], ["Pt", "1a", 0, 0, 0.3328], ["Pt", "1a", 0, 0, 0.6718], ["Pt", "1b", 0.5, 0.5, 0.1337], ["Zn", "1b", 0.5, 0.5, 0.8114]], "relaxed_in": "r²SCAN", "starting_structure": "a calculated one from the Open Quantum Materials Database"}, "values": {"sites": {"Hf1": {"Vzz_1e21_V_per_m2": -6.62, "asymmetry": 0.0, "isotope": "177Hf", "quadrupole_coupling_size_MHz": 539, "highest_NQR_line_MHz": 116}, "Hf2": {"Vzz_1e21_V_per_m2": 4.75, "asymmetry": 0.0, "isotope": "177Hf", "quadrupole_coupling_size_MHz": 387, "highest_NQR_line_MHz": 83.0}, "Pt1": {"Vzz_1e21_V_per_m2": -21.6, "asymmetry": 0.0, "Vzz_axis": "along c (along its bonds to Hf and Pt)"}, "Pt2": {"Vzz_1e21_V_per_m2": -12.7, "asymmetry": 0.0, "Vzz_axis": "along c (along its bonds to Hf and Pt)"}, "Pt3": {"Vzz_1e21_V_per_m2": -21.7, "asymmetry": 0.0, "Vzz_axis": "along c (along its bonds to Hf and Zn)"}, "Zn": {"Vzz_1e21_V_per_m2": -2.35, "asymmetry": 0.0, "isotope": "67Zn", "quadrupole_coupling_size_MHz": 6.93, "highest_NQR_line_MHz": 2.08}}}, "ground_state": {"method": "r²SCAN", "program": "dft", "energy_above_hull_meV_per_atom": 21, "magnetic_order": "none"}, "notes_on_the_results": {"notes": ["By Löwdin's projections in the DFT code, Pt1's d orbitals hold 8.97 electrons, and dxy + dx²−y² − (dxz + dyz)/2 − dz² is +0.02, with z along the axis of Vzz; Pt2's d orbitals hold 9.08 electrons, and dxy + dx²−y² − (dxz + dyz)/2 − dz² is +0.10, with z along the axis of Vzz; Pt3's d orbitals hold 8.93 electrons, and dxy + dx²−y² − (dxz + dyz)/2 − dz² is +0.02, with z along the axis of Vzz. These counts move charge from anions to cations, so they compare only between sites with like neighbours, and to about 0.03 electron. A positive imbalance makes Vzz more positive, but uneven p orbitals, which aren't counted, often outweigh it.", "The gradient at Pt1, Pt2 and Pt3 is what is left of large parts that cancel.", "At Hf1, Hf2 and Zn, a coarser mesh of k-points may change the gradient by up to a quarter, or by 0.04 × 10²¹ V/m² where it is small.", "We haven't compared a gradient at Pt1, Pt2 and Pt3 with measurement, so the known error doesn't cover it."]}, "run_times": {"this_property": ["r²SCAN single point with electric field gradients (6 atoms, 3,888 k-points): 1.7 min on 4 vCPUs (Intel Xeon).", "r²SCAN single point with electric field gradients on a coarser k-mesh as a check (6 atoms, 1,800 k-points): 24 s on 4 vCPUs (Intel Xeon).", "r²SCAN single point (6 atoms, 784 k-points): 39 s on 4 vCPUs (AMD EPYC).", "Together these used 11 vCPU-minutes."]}}